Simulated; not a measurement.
{"formula": "La5Pb3I", "space_group": "P6_3/mcm", "property": "electric field gradients and quadrupole couplings", "method": {"name": "r²SCAN", "program": "dft", "known_error": "In our tests on 74 crystals, none a known magnet or with a U, 83 quadrupole couplings lay typically 10% from the measured ones, but small ones can be far off, and in four salts with nearly degenerate d orbitals Fe's Mössbauer splittings were mostly 1.6 to 3 times too large."}, "notes": ["The gradients are for atoms at rest. Vzz is the tensor's principal value of largest size. A coupling is the size of eQVzz/h, for the isotope's tabulated quadrupole moment Q (Stone, IAEA, INDC(NDS)-0833, 2021). A site's number counts its element's sites in the structure's order.", "Spin–orbit coupling is left out, which can move the gradients at and beside Pb and I. In our tests it moved some heavy elements' by next to nothing, and Bi's in Bi₂Se₃ by over half.", "We haven't compared a gradient at Pb with measurement, so the known error doesn't cover it.", "The gradients are those of the magnetic state, whose order, uneven filling of the orbitals or slight distortion can give a site a gradient or an asymmetry that the structure's symmetry forbids. Where it makes a site's atoms differ, the largest is given. An NQR line leaves out the hyperfine field of that order, which would split it.", "The remaining notes are on the crystal's structure and ground state.", "r²SCAN can give a metal moments that are too large, or that the real one lacks, and can choose the wrong order."], "caution": "Some of these results are doubtful; see the notes after them.", "structure": {"cell": {"a": 9.863, "c": 7.207}, "sites": [["La", "4d", "1/3", "2/3", 0], ["La", "6g", 0.2769, 0, 0.25], ["Pb", "6g", 0.6157, 0, 0.25], ["I", "2b", 0, 0, 0]], "relaxed_in": "r²SCAN", "starting_structure": "a measured one from the Crystallography Open Database"}, "values": {"sites": {"La1": {"Vzz_1e21_V_per_m2": 5.34, "asymmetry": 0.0, "isotope": "139La", "quadrupole_coupling_size_MHz": 26.6, "highest_NQR_line_MHz": 5.7}, "La2": {"Vzz_1e21_V_per_m2": -5.13, "asymmetry": 0.96, "isotope": "139La", "quadrupole_coupling_size_MHz": 25.5, "highest_NQR_line_MHz": 4.93}, "Pb": {"Vzz_1e21_V_per_m2": 18.2, "asymmetry": 0.07}, "I": {"Vzz_1e21_V_per_m2": -6.64, "asymmetry": 0.0, "Vzz_axis": "along c (towards a neighbouring I)", "isotope": "127I", "quadrupole_coupling_size_MHz": 110, "highest_NQR_line_MHz": 33.1}}}, "ground_state": {"method": "r²SCAN", "program": "dft", "energy_above_hull_meV_per_atom": 0, "magnetic_order": "ferromagnetic"}, "notes_on_the_results": {"notes": ["By Löwdin's projections, I's p orbital along the axis of Vzz holds 1.71 electrons, and the two across it 1.67 each on average. These counts move charge from anions to cations, so they compare only between sites with like neighbours, and to about 0.03 electron. In our tests an imbalance of under 0.2 electron followed the gradient poorly.", "At La1, La2 and Pb, a coarser mesh of k-points may change the gradient by up to a quarter, or by 0.04 × 10²¹ V/m² where it is small.", "Where the asymmetry is near 1, Vzz's sign and axis say little.", "The remaining notes are on the crystal's structure and ground state.", "Its volume ends 6% larger than in the measured structure from which it began, which is beyond the usual error."]}, "run_times": {"this_property": ["r²SCAN single point with electric field gradients, 2 runs (18 atoms, spin-polarised): 46 s (175 k-points) and 82 s (441 k-points) on 16 vCPUs (AMD EPYC).", "r²SCAN single point (18 atoms, 175 k-points, spin-polarised): 67 s on 16 vCPUs (AMD EPYC).", "Together these used 52 vCPU-minutes."]}}